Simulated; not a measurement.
{"formula": "Ba2SnO4", "space_group": "I4/mmm", "property": "orbital make-up of the electronic states", "method": {"name": "r²SCAN, with Löwdin's projections of the states", "program": "our DFT code", "known_error": "In our tests on 61 crystals, our DFT code and VASP agreed within 0.05 eV on a centre and 1 point on a share nine times in ten, but another choice of orbitals often changes a share by 10 to 60% of itself, and typically moves a centre by 0.1 eV, or by 0.3 for an early metal's d and 0.7 for a metal's p."}, "notes": ["Our DFT code projects the states on free atoms' orbitals, made orthogonal by Löwdin's method, and our own script averages over energy, so counts and shares are approximate.", "A shell's centre is the mean energy of the middle 80% of its filled states, over all its element's atoms, and its marks are the means around their 10% and 90% points. Its count includes its share of the bonds, so a formally empty shell has one too.", "What a shell has below the lowest energy that is counted, as in the 2s bands of N, O and F, is left out, so its count can be short.", "Energies are from the valence-band top, and states are counted down to −12 eV, or −17 for Ba 5p and Sn 5s. A shell may have gaps between its marks, so its centre is a mean and needn't be a level. Weight in a distant band can pull a mark far out, and the centre too.", "The shares of the highest filled and the lowest empty state are means over any states that are degenerate with them. Those within 0.3 eV can differ, since a flatter band nearby can outweigh that state.", "The empty d shell of Ba is projected on for the shares, and not for the counts.", "The d shell of Ba is wide enough to take in part of the neighbours' states, so its weight in the filled states can be too high.", "These states are calculated without spin–orbit coupling, which would split Ba 5p and Sn 5p.", "The remaining notes are on the crystal's structure and ground state.", "The gap in r²SCAN is typically 20 to 30% too narrow, by our tests."], "caution": "Some of these results are doubtful; see the notes after them.", "structure": {"cell": {"a": 4.159, "c": 13.311}, "sites": [["Ba", "4e", 0, 0, 0.3538], ["Sn", "2a", 0, 0, 0], ["O", "4c", 0, 0.5, 0], ["O", "4e", 0, 0, 0.1552]], "relaxed_in": "r²SCAN", "starting_structure": "a measured one from the Crystallography Open Database"}, "values": {"filled_shells": {"Ba 5p": {"electrons_per_atom": 5.9, "centre_eV": -10.52, "lower_mark_eV": -10.9, "upper_mark_eV": -9.8}, "Sn 5s": {"electrons_per_atom": 0.6, "centre_eV": -6.1, "lower_mark_eV": -8.7, "upper_mark_eV": -3.2}, "Sn 5p": {"electrons_per_atom": 0.9, "centre_eV": -3.41, "lower_mark_eV": -6.7, "upper_mark_eV": -1.6}, "O 2p": {"electrons_per_atom": 5.3, "centre_eV": -1.34, "lower_mark_eV": -4.1, "upper_mark_eV": -0.3}}, "shares_within_0.3_eV_of_the_valence_band_top_percent": {"O 2p": 94, "Ba 5d": 3, "the rest": 3}, "shares_within_0.3_eV_of_the_conduction_band_bottom_percent": {"Sn 5s": 30, "O 2p": 22, "Ba 5d": 4, "the rest": 43}, "shares_of_the_highest_filled_state_percent": {"O 2p": 95, "Ba 5d": 1, "the rest": 4}, "shares_of_the_lowest_empty_state_percent": {"Sn 5s": 28, "O 2p": 19, "Ba 5d": 4, "the rest": 48}}, "ground_state": {"method": "r²SCAN", "program": "our DFT code", "energy_above_hull_meV_per_atom": 0, "magnetic_order": "none"}, "notes_on_the_results": {"notes": ["The highest energy at which Ba 5p holds most of the states is −10.15 eV, and the next band begins 2.65 eV above that.", "The rest of the states lies in shells that aren't named, such as most elements' outer s, or in no orbital, as between the atoms. At the conduction-band bottom it is so large that the named shells are a poor description. Most metals' empty p shells aren't projected on, so their neighbours' counts and shares take in part of that weight."]}, "run_times": {"this_property": ["Our DFT code, r²SCAN single point with density of states, 2 runs (7 atoms, 7×7×7 k-mesh, 14×14×14 k-mesh for the density of states): 6 s each on 16 vCPUs (AMD EPYC).", "Of these, the runs added for the analysis of the shells used 96 vCPU-seconds.", "Of these, the runs added for the analysis of the band edges used 96 vCPU-seconds."]}}